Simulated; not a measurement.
{"formula": "Ca2Pd3Sb4", "space_group": "I4/mmm", "property": "Mössbauer parameters", "of": {"nucleus": "121Sb"}, "method": {"name": "r²SCAN", "program": "dft", "known_error": "In our tests its isomer shifts missed 16 measured ones by 0.5 mm/s on average, and its quadrupole couplings missed 83 measured ones of various elements, three of them Sb's, by 10% in the median."}, "notes": ["The parameters are for atoms at rest. Velocities are for the γ ray of 37.13 keV. The coupling is eQVzz, for the ground level's tabulated quadrupole moment Q of −543 mb (Stone, IAEA, INDC(NDS)-0833, 2021). A site's number counts its element's sites in the structure's order.", "The isomer shift is against InSb, from the density at the nucleus by a straight line that is fitted to the measured shifts of 16 sites. In our tests that line put InSb itself at +0.47 mm/s, and not at zero. How well it ranks similar crystals hasn't been tested.", "Spin–orbit coupling is left out, which can move the gradients at and beside Sb. In our tests it moved some heavy elements' by next to nothing, and Bi's in Bi₂Se₃ by over half."], "caution": "Some of these results are doubtful; see the notes after them.", "values": {"sites": {"Sb1": {"isomer_shift_mm_per_s": 1.68, "quadrupole_coupling_mm_per_s": -0.27, "Vzz_1e21_V_per_m2": 0.62, "asymmetry": 0, "Vzz_axis": "along c (towards a neighbouring Pd)"}, "Sb2": {"isomer_shift_mm_per_s": 0.47, "quadrupole_coupling_mm_per_s": -7.19, "Vzz_1e21_V_per_m2": 16.4, "asymmetry": 0, "Vzz_axis": "along c"}, "Sb3": {"isomer_shift_mm_per_s": -1.56, "quadrupole_coupling_mm_per_s": 10.45, "Vzz_1e21_V_per_m2": -23.8, "asymmetry": 0.02, "Vzz_axis": "along c"}}, "mean_isomer_shift_mm_per_s": -0.24}, "structure": {"cell": {"a": 4.491, "c": 41.924}, "sites": [["Ca", "4e", 0, 0, 0.0558], ["Ca", "4e", 0, 0, 0.1868], ["Pd", "4c", 0, 0.5, 0], ["Pd", "4d", 0, 0.5, 0.25], ["Pd", "4e", 0, 0, 0.3461], ["Sb", "4e", 0, 0, 0.2842], ["Sb", "4e", 0, 0, 0.4629], ["Sb", "8g", 0, 0.5, 0.1187]], "relaxed_in": "r²SCAN", "starting_structure": "a calculated one from the Materials Project"}, "ground_state": {"method": "r²SCAN", "program": "dft", "energy_above_hull_meV_per_atom": 20, "magnetic_order": "none"}, "notes_on_the_results": {"notes": ["At Sb1, a coarser mesh of k-points changes the quadrupole coupling by 0.03 mm/s.", "By Löwdin's projections, Sb1's valence shell holds 1.55 s and 3.69 p electrons, of which the p orbital along the axis of Vzz holds 1.19 electrons, and the two across it 1.25 each on average; Sb2's valence shell holds 1.61 s and 3.66 p electrons, of which the p orbital along the axis of Vzz holds 1.09 electrons, and the two across it 1.29 each on average; Sb3's valence shell holds 1.72 s and 3.43 p electrons, of which the p orbital along the axis of Vzz holds 1.36 electrons, and the two across it 1.04 each on average. These counts move charge from anions to cations, so they compare only between sites with like neighbours, and to about 0.03 electron. In our tests such counts followed large changes of a gradient, but not always those of about 10%. In a few test crystals an s electron was worth about −19 mm/s of shift, and a p electron +1."]}, "run_times": {"this_property": ["r²SCAN single point with electric field gradients, 2 runs (18 atoms): 16 s (256 k-points) and 24 s (484 k-points) on 16 vCPUs (AMD EPYC).", "r²SCAN single point (18 atoms, 256 k-points): 28 s on 16 vCPUs (AMD EPYC).", "Together these used 18 vCPU-minutes."]}}